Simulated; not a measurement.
{"formula": "PH4At", "space_group": "P4/nmm", "property": "spin–orbit splittings at the band edges", "method": {"name": "r²SCAN with spin–orbit coupling", "program": "dft", "known_error": "In our tests on 11 semiconductors with no atom heavier than tellurium, r²SCAN's split-off energies were typically 5% under the measured ones (in Carrier and Wei, arXiv:cond-mat/0403409), while its gaps are usually too narrow, and its spin splittings have had only one test against measurement (Sakano et al., arXiv:1205.3005)."}, "notes": ["The bands, and so the gap, were made self-consistent with spin–orbit coupling, with no atom moved.", "The crystal has an inversion, which with time reversal keeps every level twofold, so no band's spins are split.", "Coordinates of k are in the reciprocal axes of the conventional cell.", "The remaining notes are on the crystal's structure and ground state.", "Nearly all the compounds of At from which the hull is built are copies of like elements' compounds, so a missing competing phase is likelier than usual.", "Spin–orbit coupling, left out unless a result names it, is strong in At. In our r²SCAN tests it raised four astatides' formation energies by 0.2 eV per At atom, lowered KAtF₄'s by as much, and narrowed the astatides' gaps by up to 0.9 eV.", "In a crystal of molecules, the gap in r²SCAN+rVV10 was typically 35 to 45% narrower than by G₀W₀ in our tests.", "With spin–orbit coupling a gap in r²SCAN+rVV10 is usually too narrow, so it needn't be nearer the real one than the gap without."], "caution": "Some of these results are doubtful; see the notes after them.", "values": {"r²SCAN_gap_without_the_coupling_eV": 3.67, "r²SCAN_gap_with_the_coupling_eV": 2.86, "valence_top_at": "Γ", "conduction_bottom_at": "near k = (0.49, 0.49, 0.5)", "valence_spin_splitting_meV": 0, "valence_spin_splitting_coefficient_α_eV_Å": 0, "conduction_spin_splitting_meV": 0, "conduction_spin_splitting_coefficient_α_eV_Å": 0}, "structure": {"origin_choice": 2, "cell": {"a": 6.363, "c": 4.714}, "sites": [["P", "2a", 0.75, 0.25, 0], ["H", "8i", 0.25, 0.5704, 0.1749], ["At", "2c", 0.25, 0.25, 0.6061]], "relaxed_in": "r²SCAN+rVV10", "starting_structure": "a guess, made by putting other elements into another crystal's structure, with its cell estimated from like compounds, by learned potentials and a fit to DFT's volumes"}, "ground_state": {"method": "r²SCAN+rVV10", "program": "dft", "energy_above_hull_meV_per_atom": 0, "magnetic_order": "none"}, "notes_on_the_results": {"notes": ["Without the coupling, the valence edge at Γ has three levels within 110 meV. With it, the second pair of levels there lies 71 meV lower than the first, and the third 553 meV lower. The closest fit to one threefold level has a split-off energy of 509 meV. That doesn't count as a value, since without the coupling another level lies only 294 meV beyond them, and may be among those pairs.", "Without the coupling, the conduction edge isn't a threefold level that lies clear of the other bands, so it gets no split-off energy."]}, "run_times": {"this_property": ["r²SCAN single point, 2 runs (12 atoms): 5 s (48 k-points) and 6 s (200 k-points) on 4 vCPUs (Intel Xeon).", "r²SCAN single point with band energies, 3 runs (12 atoms, 48 k-points): from 5 s (bands at 5 k-points) to 13 s (bands at 60 k-points) on 4 vCPUs (Intel Xeon), summing to 27 s.", "r²SCAN+SOC single point with band energies (12 atoms, 48 k-points, with a search for the band edges over many further k-points): 69 s on 16 vCPUs (Intel Xeon).", "Together these used 21 vCPU-minutes."]}}